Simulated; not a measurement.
{"step": "cyclo[C(CH3)(SiI2)CHCHCHCH]* → (MeCp)* + SiI2*", "abbreviations": {"MeCp": "methylcyclopentadienyl, C6H7"}, "face": "HfSi(210)", "about": "Part of a network of reactions for the thermal atomic layer deposition of HfSi on itself. The slab was cut from the crystal at rev-vdW-DF2's lattice (a = 6.878, b = 3.778, c = 5.234 Å), and is 6.0 Å thick, with its lowest 42% of atoms held and Si outermost. In rev-vdW-DF2 it had the lowest surface energy of 39 endings of 9 low-index faces that aren't polar, each in its smallest cell, at chemical potentials midway between those of the film's equilibria with its two neighbouring solids. In rev-vdW-DF2's tests of this slab with Cl, CO and an adatom, a finer k-mesh than the energies' moved an energy of adsorption by up to 0.004 eV (0.2%), a wider cell (where the site was the same) by 0.009 eV (0.5%), and more held layers by 0.07 eV (4.1%), where the percentages are of those energies' mean size.", "method": "Plane-wave PAW DFT in our DFT code. rev-vdW-DF2 made the structures and vibrations, from starts that learned potentials proposed, and r²SCAN+rVV10, optB88-vdW and RPBE are single points on those structures. optB88-vdW is close kin to rev-vdW-DF2, so their agreement shows little, and RPBE has no dispersion, so it binds large fragments too weakly. A star marks what is adsorbed. Each fragment is alone in its cell on a clean face, where a film that grows is crowded and rough. Energies are electronic, with no zero-point energy unless they say so. The slab is Hf24Si24, with its lowest 20 atoms held, in a cell of 1.07 nm² by 25 Å, with a dipole correction. Its k-mesh is 2×2 shifted for structures and 3×3 for energies, which are extrapolated from a Gaussian smearing of 0.2 eV. Each energy had a search for lower electronic states. rev-vdW-DF2's also tested for a magnet, and the other methods have spin only where it found one. Wavenumbers are with the slab held still, so by the reduced mass the stretch of a bond to one of its atoms is too low, by up to about half where that atom is much the lighter. Reactants and products are each at their lowest found, and apart, from runs that aren't among those timed here. Atoms count as bonded within 1.22 times the sum of their covalent radii plus 0.1 Å, and hollows of different stacking aren't told apart.", "search": "The learned potential PET-MAD began 18 scans and 40 guesses with the bonds half made, and refined the lowest, which it also tried at 24 other places. Another learned potential climbed from 32 copies of the lowest tops. DFT tried 2 of the lowest paths, and a lower one may exist. Moves between sites and conformers are taken to be faster than the step. One calculator jumped between all these structures, which is the likely cause of any warning on its trajectory's energy.", "known_errors": ["Against 15 barriers of small molecules on Ru, Rh, Ir and NiAl, derived from measurements (three are those of functionals that match molecular beams, one of them RPBE), the mean absolute error was 0.41 eV (46% of the mean size) in rev-vdW-DF2, 0.50 (55%) in r²SCAN+rVV10, 0.35 (39%) in optB88-vdW and 0.16 (18%) in RPBE. On average rev-vdW-DF2 put the 7 from the gas 0.56 eV (77%) too low, the 5 splittings on the surface 0.29 eV (31%) too low and the 3 recombinations 0.28 eV (22%) too high. In rev-vdW-DF2, 29 differences between them of over 0.2 eV (0.87 on average) were 58% off, and 86% had the right sign. So rev-vdW-DF2 missed our pass mark (0.2 eV and 25%, with differences under 50% off and 85% right in sign). RPBE met it. Trends between faces are barely tested. No measured case had a halogen, a precursor or a large ligand, or was on Mo or a silicide.", "A random 162 steps were searched again on PET-MAD alone, about three times as hard and from another seed. In rev-vdW-DF2 its top was over 0.1 eV lower (about 14% of a typical barrier) in 24, and that much higher in 11. Only 10 of the lower ones were converged saddles that lead to the products, and those were at most 0.5 eV lower.", "As a test of the program alone, VASP made r²SCAN+rVV10 single points on the same structures for 1099 steps of smaller fragments without spin. Its barriers differed from our DFT code's by a mean 0.004 eV (0.6% of their mean size), and by at most 0.03."], "outcome": "The top is a saddle that was converged on DFT's forces, with a negative curvature along its mode. DFT relaxations from its two sides gave the structures before and after it. Those could stop at 0.05 eV/Å, so either may be a shelf and no true minimum.", "top_above_the_reactants_eV": {"rev-vdW-DF2": 0.92, "r²SCAN+rVV10": 1.04, "optB88-vdW": 0.9, "RPBE": 0.72, "range": "0.32 eV, 36% of their mean size (0.14 eV without RPBE)"}, "reaction_energy_eV": {"rev-vdW-DF2": -0.55, "r²SCAN+rVV10": -0.57, "optB88-vdW": -0.62, "RPBE": -1.0, "range": "0.45 eV, 66% of their mean size (0.07 eV without RPBE)", "signs": "agree"}, "rates": {"about": "By transition-state theory, at kT/h over the highest in free energy of the top and the two sides, with no tunnelling, diffusion or count of equivalent paths. Where two fragments meet, a constant is per site, and is to be multiplied by both coverages. The adsorbate's atoms vibrate harmonically on a rigid slab, with imaginary modes and those under 50 cm⁻¹ raised to that, which understates the entropy of what is loosely bound.", "°C": [200, 300, 400], "forward": {"rev-vdW-DF2_zero_point_change_to_the_top_eV": -0.05, "rev-vdW-DF2_prefactor_over_the_top_at_300_°C_per_s": "1.8e+13", "log10_rate_constant_per_s": {"rev-vdW-DF2": [3.9, 5.6, 6.8], "r²SCAN+rVV10": [2.7, 4.6, 5.9], "optB88-vdW": [4.1, 5.8, 6.9], "RPBE": [6.1, 7.4, 8.3], "range": [3.4, 2.8, 2.4], "range_without_RPBE": [1.4, 1.2, 1.0]}}, "backward": {"rev-vdW-DF2_zero_point_change_to_the_top_eV": -0.11, "rev-vdW-DF2_prefactor_over_the_top_at_300_°C_per_s": "2.1e+12", "log10_rate_constant_per_s": {"rev-vdW-DF2": [-2.2, 0.3, 2.2], "r²SCAN+rVV10": [-3.7, -0.9, 1.1], "optB88-vdW": [-2.8, -0.1, 1.8], "RPBE": [-4.9, -1.8, 0.3], "range": [2.7, 2.1, 1.9], "range_without_RPBE": [1.5, 1.2, 1.1]}}}, "in_rev-vdW-DF2": {"apart": {"cyclo[C(CH3)(SiI2)CHCHCHCH]*": "Si to 1 Hf and 1 Si; I to 1 Hf (×2); C to 1 Hf (×2); C to 2 Hf; C to 1 Si", "(MeCp)*": "C to 1 Hf (×5)", "SiI2*": "I to 1 Hf (×2); Si to 2 Hf and 1 Si"}, "along_the_path": {"before": {"eV_against_the_top_on_the_structures_mesh": -0.66, "parting_C5–Si6_Å": 1.93, "bonded": "Si to 1 Hf; I to 1 Hf (×2); C to 1 Si; C to 2 Hf; C to 1 Hf (×2)"}, "top": {"eV_against_the_top_on_the_structures_mesh": 0.0, "parting_C5–Si6_Å": 2.67, "bonded": "Si to 1 Hf; I to 1 Hf (×2); C to 1 Si; C to 2 Hf and 1 Si; H to 1 Hf; C to 1 Hf"}, "after": {"eV_against_the_top_on_the_structures_mesh": -0.47, "parting_C5–Si6_Å": 3.86, "bonded": "Si to 2 Hf and 1 Si; I to 1 Hf (×2); C to 1 Si; C to 2 Hf and 1 Si; H to 1 Hf; C to 1 Hf"}}, "at_the_top": {"bonds_to_the_slab_Å": {"Si6–Hf(s)": [2.61], "I7–Hf(s)": [2.92], "I8–Hf(s)": [3.03], "C9–Si(s)": [1.99], "C11–Si(s)": [2.26], "C11–Hf(s)": [2.6, 2.63], "H12–Hf(s)": [2.31], "C13–Hf(s)": [2.45]}, "own_bonds_Å": {"C1–C5": 1.5, "Si6–I7": 2.91, "Si6–I8": 2.77, "C5–C9": 1.48, "C9–C11": 1.54, "C11–C13": 1.47, "C5–C15": 1.41, "C13–C15": 1.41}, "bader_charge_e": -1.68, "bader_charges_e": {"C1": 0.04, "C5": -0.08, "Si6": 0.31, "I7": -0.47, "I8": -0.46, "C9": -0.48, "C11": -0.43, "C13": -0.23, "C15": -0.04}, "work_function_eV": {"clean": 4.4, "with_it": 4.12}, "d_band_centre_of_the_bonded_atoms_when_clean_eV": 1.41, "largest_move_of_a_slab_atom_Å": 0.17, "wavenumbers_cm-1": "175i 32 39 47 51 74 89 94 105 142 159 177 202 224 242 275 289 354 521 571 589 614 761 821 851 864 873 936 973 994 1006 1048 1128 1148 1231 1257 1350 1364 1420 1427 1453 2625 2911 2972 2985 3023 3084 3098", "structure_Å": "C1 0.00 0.00 4.12; H2 -0.07 -0.95 4.67; H3 1.05 0.16 3.84; H4 -0.28 0.81 4.81; C5 -0.92 0.02 2.92; Si6 0.12 -2.10 1.67; I7 2.86 -1.85 2.61; I8 -0.74 -4.53 2.69; C9 -0.89 1.13 1.94; H10 -0.37 2.05 2.26; C11 -2.32 1.30 1.40; H12 -2.78 2.33 1.45; C13 -3.07 0.20 2.02; H14 -4.15 0.15 2.08; C15 -2.22 -0.51 2.90; H16 -2.55 -1.33 3.54; Hf(s) -0.09 -1.88 -0.92; Hf(s) 3.25 -1.70 -0.28; Hf(s) -0.72 -5.14 -0.28; Si(s) -0.64 0.72 0.01; Hf(s) -2.48 2.73 -0.81; Hf(s) -3.08 -0.48 -0.34"}}, "run_times": ["a search for a fragment's poses with the learned potential PET-MAD (64 atoms): 696 s on 16 vCPUs (Intel Xeon).", "a search for a step's saddles with the learned potential PET-MAD (64 atoms): 771 s on 16 vCPUs (Intel Xeon).", "rev-vdW-DF2 search for a saddle and its ends in our DFT code, with the learned potential PET-MAD choosing the steps, 2 runs (64 atoms): 534 to 542 s each on 16 vCPUs (AMD EPYC, Intel Xeon).", "rev-vdW-DF2 relaxation of a slab in our DFT code (48 atoms): 69 s on 16 vCPUs (Intel Xeon).", "rev-vdW-DF2 single point on a slab in our DFT code, with a search for lower electronic states, 3 runs (48 to 64 atoms): 46 to 275 s each on 16 vCPUs (AMD EPYC).", "r²SCAN+rVV10 single point on a slab in our DFT code, with a search for lower electronic states, 2 runs (48 to 64 atoms): 94 to 390 s each on 16 vCPUs (AMD EPYC, Intel Xeon).", "optB88-vdW single point on a slab in our DFT code, with a search for lower electronic states, 2 runs (48 to 64 atoms): 55 to 111 s each on 16 vCPUs (Intel Xeon).", "RPBE single point on a slab in our DFT code, with a search for lower electronic states, 2 runs (48 to 64 atoms): 33 to 46 s each on 16 vCPUs (AMD EPYC, Intel Xeon).", "searches for saddles and their ends with a learned potential, and not DFT (64 atoms): 72 s on one shared H100.", "rev-vdW-DF2 force constants of an adsorbate by finite differences in our DFT code, 3 runs (64 atoms): 449 to 947 s each on 16 vCPUs (AMD EPYC, Intel Xeon)."]}